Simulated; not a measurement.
{"material": "P-42₁c Pd₄Se(001) on I4/mmm TaNi₂(110)", "family": "joints between two conductors", "design": {"substrate": "TaNi2", "film": "Pd4Se", "fit": 1}, "method": "One abrupt interface between two stoichiometric slabs in vacuum, at 0 K, with the film strained to the substrate. Indices are on the axes of each space group's standard setting. Each crystal was relaxed beforehand in r²SCAN+rVV10 in VASP. The learned potential PET-MAD ranked its faces and endings, and with D3 chose the arrangement, and but for magnetic metals and some other magnets set the film's thinning and inner displacements and each slab's far face, which DFT holds as they are. r²SCAN+rVV10 in our DFT code (PAW, 480 eV, dipole correction) relaxed up to 6 Å on each side of the interface, and the same atoms of each slab alone, for up to three pairs of endings. The values are those of the pair with the highest work of separation less the cost of its two cuts, which is the potential's less what the bare slabs gain in DFT.", "check_against_measurements": {"summary": "The works were compared with published values for 30 pairs. The 6 pairs of solid elements, whose values rest on estimated surface energies, were 0.27 J/m² off (root mean square), but the 24 of a metal on a carbide, nitride or boride, mostly measured as liquid drops and then raised by 28% (the median by which the solid metals' calculated surface energies exceed their liquids' measured surface tensions), were 1.3 J/m² too high on average, and their differences hardly beat predicting none (1.15 against 1.26 J/m²). The work functions of 41 faces, nearly all of elements, were 0.31 eV off, and 0.11 eV too low on average. Works between other compounds, and the distance, are unchecked. About a fifth of the library was added after this comparison: most of its magnets, ordered alloys and semimetals, every crystal of over 24 atoms, and those with Pr, Nd or a noble gas.", "properties": {"work of separation": {"bar": "missed, with an error in a change of 1.18 J/m², against a bar of 0.45 and 1.44 for predicting no change", "least_change_taken_as_resolved": "1.45 J/m²"}, "contact potential": {"bar": "missed, with an error in a change of 0.41 eV, against a bar of 0.30 and 0.82 for predicting no change", "least_change_taken_as_resolved": "0.45 eV"}}}, "warnings": ["Nothing tests how far the two crystals would react in time, or whether this interface could be grown. Other faces, endings or oxygen contents can give very different values."], "substrate": {"formula": "TaNi2", "space_group": "I4/mmm", "lattice_lengths_A": [3.135, 3.135, 7.807], "face": "(110)", "cells_in_the_ending": 1, "outer_planes_before_relaxing": "TaNi₂, TaNi₂ at 2.2 Å", "on_the_relaxed_bare_face": "each element's outermost atom lies at a depth of 0.0 Å for Ta and 0.1 Å for Ni", "bare_work_function_eV": 4.9}, "film": {"formula": "Pd4Se", "space_group": "P-42_1c", "lattice_lengths_A": [5.255, 5.255, 5.677], "face": "(001)", "cells_in_the_ending": 1, "outer_planes_before_relaxing": "Pd₂, Pd₂ at 1.1 Å, Se at 2.0 Å, Pd₂ at 2.8 Å", "on_the_relaxed_bare_face": "each element's outermost atom lies at a depth of 0.0 Å for Pd and 1.6 Å for Se", "note": "The lattice lengths are the unstrained crystal's, and the bare levels the strained film's.", "bare_work_function_eV": 4.8}, "fit": "3 cells of Pd₄Se(001) on 5 of TaNi₂(110), with [1-10] along [3-3-1], in 86.5 Å² and 165 atoms; the film is strained by +3.9% and +0.5% in the plane and −2.5% along its normal", "values": {"work_of_separation_J_per_m2": 4.21, "shortest_distance_across_A": 2.44, "contact_potential_eV": -0.1}, "standard_errors": {}, "definitions": {"work_of_separation_J_per_m2": "The energy to part the interface into two relaxed slabs, with the film still strained.", "shortest_distance_across_A": "The shortest distance between an atom of the substrate and one of the film.", "contact_potential_eV": "The film's work function less the substrate's, on the bare faces that join."}, "search": ["the learned potential PET-MAD, with D3's dispersion, relaxed 30 placings of 3 pairs of endings, and has a work of separation of 4.48 J/m² for this one", "TaNi₂ ends, before relaxing and in one cell of its face, in TaNi₂, TaNi₂ at 2.2 Å", "Pd₄Se ends, before relaxing and in one cell of its face, in Pd₂, Pd₂ at 1.1 Å, Se at 2.0 Å, Pd₂ at 2.8 Å"], "other_endings": ["in the same DFT with Pd₄Se ending in Pd₂, Se at 0.9 Å, Pd₂ at 1.8 Å, Pd₂ at 2.8 Å, which ranks 0.82 J/m² behind: contact potential −0.01 eV and work of separation 3.53 J/m², with a bare work function of 4.89 eV for Pd₄Se and Se–Ni nearest across (its joined cell's furthest atom, of Pd, moved 1.37 Å; less sure, for a rearranged joined cell)", "in the same DFT with Pd₄Se ending in Se, Pd₂ at 0.9 Å, Pd₂ at 2.0 Å, Se at 2.8 Å, which ranks 1.08 J/m² behind: contact potential +0.28 eV and work of separation 3.12 J/m², with a bare work function of 5.17 eV for Pd₄Se and Se–Ni nearest across (its joined cell's furthest atom, of Pd, moved 1.94 Å; less sure, for a rearranged joined cell)"], "bonding": "shortest distance across 2.44 Å (Pd–Ni, the film's atom first); contacts within 1.17 times their covalent radii and 0.7 Å of both atoms' shortest: Pd–Ni 22.0 per nm² at 2.44–2.97 Å, Pd–Ta 16.2 per nm² at 2.58–2.83 Å", "structure": {"cell_A": [[-6.65, -3.903, 0.0], [8.867, -7.807, 0.0], [0.0, 0.0, 40.32]], "symbols": "Ta Ni Ni Ta Ni Ni Ta Ni Ni Ta Ni Ni Ta Ni Ni Ta Ni Ni Ta Ni Ni Ta Ni Ni Ta Ni Ni Ta Ni Ni Ta Ni Ni Ta Ni Ni Ta Ni Ni Ta Ni Ni Ta Ni Ni Ta Ni Ni Ta Ni Ni Ta Ni Ni Ta Ni Ni Ta Ni Ni Ta Ni Ni Ta Ni Ni Ta Ni Ni Ta Ni Ni Ta Ni Ni Ta Ni Ni Ta Ni Ni Ta Ni Ni Ta Ni Ni Ta Ni Ni Se Pd Pd Pd Pd Se Pd Pd Pd Pd Se Pd Pd Pd Pd Se Pd Pd Pd Pd Se Pd Pd Pd Pd Se Pd Pd Pd Pd Se Pd Pd Pd Pd Se Pd Pd Pd Pd Se Pd Pd Pd Pd Se Pd Pd Pd Pd Se Pd Pd Pd Pd Se Pd Pd Pd Pd Se Pd Pd Pd Pd Se Pd Pd Pd Pd Se Pd Pd Pd Pd", "substrate_atoms": 90, "positions_from_the_learned_potential_A": [[2.21, -7.81, 7.29], [2.22, -5.18, 7.36], [-0.0, -6.53, 7.35], [-0.01, -7.81, 9.48], [-0.01, -5.18, 9.45], [2.2, -6.53, 9.46], [2.22, -7.81, 11.68], [2.22, -5.2, 11.68], [-0.0, -6.51, 11.68], [0.04, -7.82, 13.88], [0.05, -5.2, 13.85], [2.26, -6.48, 13.97], [2.17, -7.77, 16.17], [2.2, -5.19, 16.33], [-0.07, -6.54, 16.05], [0.04, -7.85, 18.47], [0.18, -5.27, 18.04], [2.27, -6.56, 18.49], [-0.0, -3.9, 7.29], [-0.0, -1.28, 7.36], [-2.22, -2.63, 7.35], [-2.22, -3.9, 9.48], [6.64, -9.09, 9.45], [-0.01, -2.62, 9.46], [-0.0, -3.9, 11.68], [0.0, -1.3, 11.68], [-2.22, -2.6, 11.68], [-2.19, -3.89, 13.88], [-2.15, -1.3, 13.88], [0.06, -2.6, 13.85], [-0.02, -3.91, 16.05], [-0.08, -1.3, 16.07], [-2.32, -2.61, 16.12], [-2.02, -3.85, 18.45], [-2.07, -1.28, 18.18], [0.28, -2.62, 18.13], [6.65, -7.81, 7.29], [-0.0, -9.09, 7.36], [4.43, -6.53, 7.35], [4.43, -7.81, 9.48], [4.42, -5.18, 9.45], [6.64, -6.53, 9.46], [6.65, -7.81, 11.68], [0.0, -9.11, 11.68], [4.43, -6.51, 11.68], [4.45, -7.81, 13.87], [4.48, -5.2, 13.84], [6.7, -6.51, 13.88], [6.61, -7.82, 16.07], [-0.08, -9.09, 16.11], [4.37, -6.53, 16.01], [4.55, -7.78, 18.33], [4.44, -5.19, 18.07], [6.84, -6.5, 18.17], [4.43, -3.9, 7.29], [-2.22, -5.18, 7.36], [2.22, -2.63, 7.35], [2.21, -3.9, 9.48], [-4.45, -5.18, 9.45], [-2.23, -6.53, 9.46], [-2.22, -7.81, 11.68], [-2.22, -5.2, 11.68], [2.22, -2.6, 11.68], [2.24, -3.91, 13.94], [-4.37, -5.23, 13.95], [-2.16, -6.5, 13.84], [4.4, -3.88, 16.03], [-2.28, -5.15, 16.02], [2.17, -2.61, 16.32], [2.36, -3.89, 18.61], [-4.2, -5.13, 18.46], [-2.05, -6.42, 18.01], [-4.44, -3.9, 7.29], [4.43, -9.09, 7.36], [2.22, -10.43, 7.35], [8.86, -7.81, 9.48], [2.2, -9.09, 9.45], [-4.45, -2.62, 9.46], [-4.43, -3.9, 11.68], [4.43, -9.11, 11.68], [2.22, -10.41, 11.68], [-6.61, -3.9, 13.89], [2.27, -9.1, 13.93], [-4.38, -2.62, 13.88], [-4.46, -3.93, 16.13], [4.3, -9.09, 16.05], [2.11, -10.44, 16.12], [-6.53, -3.93, 18.38], [2.34, -9.17, 18.18], [-4.18, -2.54, 18.09], [0.48, -0.57, 33.03], [2.04, -2.14, 32.04], [1.13, -10.72, 32.04], [-5.04, -3.22, 31.24], [-0.65, -1.83, 31.24], [-2.85, -2.52, 30.26], [8.17, -7.38, 29.39], [1.66, -1.57, 29.39], [-1.25, -2.2, 28.39], [-4.44, -2.85, 28.39], [0.48, -0.57, 27.5], [2.07, -2.27, 26.66], [1.1, -10.6, 26.66], [-5.1, -3.23, 25.61], [-0.6, -1.82, 25.61], [-2.84, -2.54, 24.78], [8.13, -7.36, 23.88], [1.7, -1.59, 23.88], [-1.36, -2.21, 22.86], [-4.38, -2.81, 22.89], [0.47, -0.57, 22.05], [2.03, -2.36, 20.86], [1.28, -10.58, 20.61], [-4.9, -3.22, 20.29], [-0.74, -1.81, 20.26], [4.18, -7.08, 33.03], [5.74, -8.64, 32.04], [2.61, -5.51, 32.04], [5.31, -5.82, 31.24], [3.04, -8.33, 31.24], [0.85, -9.03, 30.26], [3.0, -6.08, 29.39], [5.35, -8.07, 29.39], [2.44, -8.71, 28.39], [5.9, -5.45, 28.39], [4.17, -7.08, 27.5], [5.76, -8.77, 26.66], [2.58, -5.39, 26.66], [5.24, -5.83, 25.61], [3.1, -8.33, 25.61], [0.83, -9.03, 24.78], [2.95, -6.06, 23.89], [5.41, -8.1, 23.91], [2.38, -8.73, 22.92], [6.02, -5.42, 22.82], [4.23, -7.06, 22.1], [5.65, -8.79, 20.58], [2.63, -5.34, 20.91], [5.42, -5.96, 20.21], [2.96, -8.31, 20.37], [-1.0, -5.78, 33.03], [0.57, -7.34, 32.04], [-2.56, -4.21, 32.04], [0.14, -4.52, 31.24], [-2.13, -7.03, 31.24], [2.33, -3.82, 30.26], [-2.17, -4.78, 29.39], [0.18, -6.77, 29.39], [3.92, -3.5, 28.39], [0.73, -4.15, 28.39], [-1.0, -5.78, 27.5], [0.59, -7.47, 26.66], [-2.59, -4.09, 26.66], [0.07, -4.53, 25.61], [-2.08, -7.03, 25.61], [2.32, -3.82, 24.78], [-2.21, -4.77, 23.91], [0.21, -6.79, 23.92], [3.86, -3.51, 22.88], [0.77, -4.14, 22.88], [-1.0, -5.8, 22.04], [0.6, -7.37, 20.95], [-2.59, -4.22, 20.96], [0.14, -4.35, 20.28], [-2.12, -7.31, 20.27]], "relaxed_positions_A": [[2.21, -7.81, 7.29], [2.22, -5.18, 7.36], [-0.0, -6.53, 7.35], [-0.01, -7.81, 9.48], [-0.01, -5.18, 9.45], [2.2, -6.53, 9.46], [2.22, -7.81, 11.68], [2.22, -5.2, 11.68], [0.0, -6.51, 11.68], [0.04, -7.81, 13.9], [0.05, -5.21, 13.86], [2.27, -6.48, 13.97], [2.19, -7.78, 16.19], [2.22, -5.2, 16.38], [-0.04, -6.55, 16.09], [0.02, -7.86, 18.48], [0.16, -5.28, 18.1], [2.26, -6.58, 18.55], [-0.0, -3.9, 7.29], [-0.0, -1.28, 7.36], [-2.22, -2.63, 7.35], [-2.22, -3.9, 9.48], [6.64, -9.09, 9.45], [-0.01, -2.62, 9.46], [0.0, -3.9, 11.68], [0.0, -1.3, 11.68], [-2.22, -2.6, 11.68], [-2.19, -3.9, 13.9], [-2.16, -1.31, 13.87], [0.05, -2.61, 13.86], [0.02, -3.92, 16.08], [-0.02, -1.29, 16.05], [-2.25, -2.62, 16.14], [-2.05, -3.85, 18.48], [-2.05, -1.3, 18.18], [0.22, -2.61, 18.14], [6.65, -7.81, 7.29], [-0.0, -9.09, 7.36], [4.43, -6.53, 7.35], [4.43, -7.81, 9.48], [4.42, -5.18, 9.45], [6.64, -6.53, 9.46], [6.65, -7.81, 11.68], [0.0, -9.11, 11.68], [4.43, -6.51, 11.68], [4.45, -7.81, 13.88], [4.48, -5.2, 13.86], [6.7, -6.5, 13.88], [6.65, -7.82, 16.05], [-0.05, -9.09, 16.12], [4.4, -6.52, 16.03], [4.56, -7.83, 18.27], [4.44, -5.2, 18.12], [6.75, -6.5, 18.18], [4.43, -3.9, 7.29], [-2.22, -5.18, 7.36], [2.22, -2.63, 7.35], [2.21, -3.9, 9.48], [-4.45, -5.18, 9.45], [-2.23, -6.53, 9.46], [-2.22, -7.81, 11.68], [-2.22, -5.2, 11.68], [2.22, -2.6, 11.68], [2.25, -3.91, 13.95], [-4.39, -5.23, 13.94], [-2.17, -6.5, 13.87], [4.42, -3.88, 16.08], [-2.22, -5.16, 16.09], [2.2, -2.61, 16.34], [2.33, -3.89, 18.63], [-4.26, -5.13, 18.45], [-2.11, -6.43, 18.1], [-4.44, -3.9, 7.29], [4.43, -9.09, 7.36], [2.22, -10.43, 7.35], [8.86, -7.81, 9.48], [2.2, -9.09, 9.45], [-4.45, -2.62, 9.46], [-4.43, -3.9, 11.68], [4.43, -9.11, 11.68], [2.22, -10.41, 11.68], [-6.61, -3.9, 13.89], [2.27, -9.09, 13.92], [-4.38, -2.62, 13.89], [-4.41, -3.93, 16.14], [4.37, -9.1, 16.05], [2.16, -10.42, 16.08], [-6.59, -3.88, 18.28], [2.28, -9.17, 18.22], [-4.23, -2.54, 18.16], [0.43, -0.54, 33.06], [2.0, -2.1, 32.07], [1.08, -10.68, 32.07], [-5.08, -3.19, 31.27], [-0.7, -1.79, 31.28], [-2.9, -2.49, 30.3], [8.12, -7.35, 29.43], [1.61, -1.53, 29.42], [-1.3, -2.17, 28.42], [-4.49, -2.82, 28.42], [0.43, -0.54, 27.54], [2.02, -2.23, 26.7], [1.05, -10.57, 26.7], [-5.15, -3.2, 25.65], [-0.65, -1.79, 25.64], [-2.88, -2.55, 24.82], [8.01, -7.31, 23.99], [1.73, -1.56, 23.9], [-1.4, -2.22, 22.85], [-4.4, -2.73, 22.88], [0.39, -0.48, 22.25], [2.15, -2.39, 20.86], [1.24, -10.31, 20.5], [-5.06, -3.44, 20.31], [-0.54, -1.56, 20.28], [4.13, -7.04, 33.06], [5.69, -8.61, 32.07], [2.56, -5.48, 32.07], [5.26, -5.79, 31.27], [2.99, -8.3, 31.28], [0.8, -9.0, 30.3], [2.95, -6.05, 29.43], [5.31, -8.04, 29.42], [2.39, -8.68, 28.42], [5.85, -5.42, 28.42], [4.12, -7.05, 27.54], [5.71, -8.74, 26.7], [2.53, -5.36, 26.7], [5.2, -5.8, 25.65], [3.05, -8.3, 25.64], [0.77, -8.96, 24.83], [2.8, -6.02, 23.96], [5.37, -8.1, 23.97], [2.32, -8.76, 22.94], [5.98, -5.37, 22.81], [4.12, -7.03, 22.26], [5.66, -9.2, 20.45], [2.52, -5.33, 20.95], [5.24, -6.28, 20.25], [3.1, -8.27, 20.37], [-1.04, -5.74, 33.06], [0.52, -7.31, 32.07], [-2.61, -4.18, 32.07], [0.09, -4.49, 31.27], [-2.18, -7.0, 31.28], [2.28, -3.79, 30.3], [-2.22, -4.75, 29.43], [0.13, -6.74, 29.42], [3.87, -3.47, 28.42], [0.68, -4.12, 28.42], [-1.05, -5.75, 27.54], [0.54, -7.44, 26.7], [-2.64, -4.06, 26.7], [0.02, -4.5, 25.65], [-2.12, -6.99, 25.64], [2.27, -3.78, 24.82], [-2.19, -4.75, 23.89], [0.11, -6.76, 23.91], [3.84, -3.53, 22.92], [0.72, -4.08, 22.91], [-1.03, -5.81, 21.96], [0.66, -7.38, 20.93], [-2.63, -4.18, 20.98], [0.06, -4.19, 20.29], [-2.04, -7.53, 20.3]], "largest_force_eV_per_A": 0.061}, "run_times": ["structure search with the learned potential PET-MAD and D3 (165 atoms): 318 s on 16 vCPUs (AMD EPYC).", "r²SCAN+rVV10 relaxation of a slab in our DFT code, 7 runs (75 to 165 atoms): 73 to 2,525 s each on 16 vCPUs (AMD EPYC, Intel Xeon).", "r²SCAN+rVV10 single point of a slab in our DFT code, 3 runs (165 atoms): 445 to 657 s each on 60 vCPUs (Intel Xeon).", "r²SCAN+rVV10 single point of a slab in our DFT code, 4 runs (75 to 90 atoms): 46 to 199 s each on 16 vCPUs (AMD EPYC, Intel Xeon)."]}